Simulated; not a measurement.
{"formula": "Ti3N", "space_group": "R-3c", "property": "electric field gradients and quadrupole couplings", "method": {"name": "r²SCAN", "program": "dft", "known_error": "In our tests on 74 crystals, 83 quadrupole couplings of various elements lay typically 10% from the measured ones, and within 25% four times in five, though small ones can be far off."}, "notes": ["The gradients are for atoms at rest. Vzz is the tensor's principal value of largest size. A coupling is the size of eQVzz/h, for the isotope's tabulated quadrupole moment Q (Stone, IAEA, INDC(NDS)-0833, 2021)."], "caution": "Some of these results are doubtful; see the notes after them.", "structure": {"cell": {"a": 5.131, "c": 14.483}, "sites": [["Ti", "18e", 0.3463, 0, 0.25], ["N", "6b", 0, 0, 0]], "relaxed_in": "r²SCAN", "starting_structure": "a calculated one, made by putting other elements into a structure from the Materials Project or the Crystallography Open Database and relaxing it with the learned potential PET-OMat"}, "values": {"sites": {"Ti": {"Vzz_1e21_V_per_m2": -5.9, "asymmetry": 0.2, "isotope": "49Ti", "quadrupole_coupling_size_MHz": 35.3, "highest_NQR_line_MHz": 7.53}, "N": {"Vzz_1e21_V_per_m2": -0.31, "asymmetry": 0.0, "Vzz_axis": "along c", "isotope": "14N", "quadrupole_coupling_size_MHz": 0.152, "highest_NQR_line_MHz": 0.114}}}, "ground_state": {"method": "r²SCAN", "program": "dft", "energy_above_hull_meV_per_atom": 27, "magnetic_order": "none"}, "notes_on_the_results": {"notes": ["By Löwdin's projections, N's p orbital along the axis of Vzz holds 1.43 electrons, and the two across it 1.42 each on average. These counts move charge from anions to cations, so they compare only between sites with like neighbours, and to about 0.03 electron. In our tests an imbalance of under 0.2 electron followed the gradient poorly.", "At Ti, a coarser mesh of k-points may change the gradient by up to a quarter, or by 0.04 × 10²¹ V/m² where it is small.", "The remaining notes are on the crystal's structure and ground state.", "Another structure of this formula, one from Alexandria in space group P6_322, lies 13 meV per atom below the crystal."]}, "run_times": {"this_property": ["r²SCAN single point with electric field gradients, 2 runs (8 atoms): 6 s (2,000 k-points) and 12 s (3,584 k-points) on 16 vCPUs (AMD EPYC).", "r²SCAN single point (8 atoms, 800 k-points): 11 s on 4 vCPUs (AMD EPYC).", "Together these used 5.5 vCPU-minutes."]}}